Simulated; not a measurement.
{"formula": "MoRuGe", "space_group": "P-6m2", "property": "relaxed structure and formation energy", "method": {"name": "r²SCAN", "program": "dft", "known_error": "On alloys and other crystals with few anions or none in our tests, it missed measured formation enthalpies by 0.05 eV per atom and volumes by 1.5% on average. Its competing phases and elements may have used any of our builds. Put on one zero, their energies agreed within 0.13 meV per atom in nine of ten, but about one magnetic run in fifty ended in another state."}, "notes": ["A learned potential took the relaxation's first steps, and DFT finished it. No distortion of lower symmetry was looked for, except any that an order of spins or orbitals brings, so the crystal may be unstable against one.", "The hull is built from a list of measured and predicted phases of these elements, in the same method. Most of those were relaxed by a learned potential and then loosely by DFT, which in a few left the potential's cell as it was.", "In our tests the cohesive energies of 22 transition metals missed by 0.4 eV per atom on average, and a compound carries its elements' errors in proportion.", "The states at the Fermi level are averaged over about 0.1 eV.", "The formation energy is relative to bcc Mo, hcp Ru and diamond Ge.", "Our list of phases has no other structure of this formula, so none was compared."], "structure": {"cell": {"a": 4.229, "c": 2.806}, "sites": [["Mo", "1a", 0, 0, 0], ["Ru", "1d", "1/3", "2/3", 0.5], ["Ge", "1f", "2/3", "1/3", 0.5]], "relaxed_in": "r²SCAN", "before_relaxation": {"source": "a calculated one from the Alexandria database", "space_group": "P-6m2", "cell": {"a": 4.258, "c": 2.839}, "sites": [["Mo", "1a", 0, 0, 0], ["Ru", "1d", "1/3", "2/3", 0.5], ["Ge", "1f", "2/3", "1/3", 0.5]]}}, "values": {"formation_energy_eV_per_atom": -0.131, "energy_above_hull_meV_per_atom": 68, "cohesive_energy_eV_per_atom": 5.4, "band_gap_eV": 0.0, "states_at_fermi_level_per_eV_per_atom": 0.32, "unenhanced_sommerfeld_coefficient_mJ_per_K2_per_mol_of_atoms": 0.76, "density_g_per_cm3": 10.3, "volume_Å3_per_atom": 14.49, "magnetic_order": "none", "dimensions_of_bonding": 3, "is_polar": false, "nearest_neighbours_Å": {"Ru–Ge": 2.44, "Mo–Mo": 2.81}, "neighbours": {"Mo": "2 Mo at 2.81 Å, 6 Ru at 2.82 Å and 6 Ge at 2.82 Å", "Ru": "3 Ge at 2.44 Å, 2 Ru at 2.81 Å and 6 Mo at 2.82 Å", "Ge": "3 Ru at 2.44 Å, 2 Ge at 2.81 Å and 6 Mo at 2.82 Å"}, "lowest_mixture_of_other_formulas": [{"formula": "Ru2Ge3", "space_group": "Pbcn", "share_of_atoms": 0.402, "formation_energy_eV_per_atom": -0.326, "structure_is_from": "the Materials Project"}, {"formula": "Mo3Ge", "space_group": "Pm-3n", "share_of_atoms": 0.368, "formation_energy_eV_per_atom": -0.155, "structure_is_from": "the Materials Project"}, {"formula": "MoRu3", "space_group": "P6_3/mmc", "share_of_atoms": 0.23, "formation_energy_eV_per_atom": -0.05, "structure_is_from": "the Materials Project"}], "energy_above_that_mixture_meV_per_atom": 68}, "notes_on_the_results": {"notes": ["No lower state came from starting with parallel or opposed spins."]}, "run_times": {"relaxation_and_ground_state": ["The learned potential PET-MAD, first guess at the structure, which DFT may not use (3 atoms): 13 s on 4 vCPUs (AMD EPYC).", "r²SCAN single point, 11 runs: from 5 s (3 atoms, 1,134 k-points, light settings) to 23 s (6 atoms, 650 k-points, spin-polarised, light settings) on 4 vCPUs, summing to 2.2 min.", "r²SCAN relaxation (3 atoms, 1,053 k-points, 5 steps): 20 s on 4 vCPUs (Intel Xeon).", "r²SCAN relaxation (3 atoms, 6,144 k-points, 4 steps): 9 s on 16 vCPUs (AMD EPYC).", "r²SCAN single point with band energies (3 atoms, 1,134 k-points, bands at 378 k-points): 34 s on 4 vCPUs (Intel Xeon).", "Together these used 16 vCPU-minutes."]}}